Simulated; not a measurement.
{"formula": "Mg(HSeO3)2·4H2O", "space_group": "C2/c", "property": "dielectric response", "method": {"name": "r²SCAN perturbation theory for the field, and r²SCAN+rVV10 finite displacements for the vibrations, at 0 K", "program": "dft"}, "notes": ["Harmonic stretches of bonds to H lie several per cent above the real ones.", "Any group that turns in the real crystal, and would add to the static permittivity, is held here in one orientation.", "The indices and the reflectance, at normal incidence, hold well below the gap and above the vibrations, and the polarisability is by Clausius and Mossotti's relation. A single permittivity is a mean over directions, and the single index and the reflectance follow from the mean electronic permittivity. The principal indices are listed lowest first, and the birefringence is their spread.", "Tensors have x along a and y in the plane of a and b, and a Born tensor is that of the atom at its site's listed position, with a row for each direction of the field. An element's sites are numbered in the structure's order.", "The listed frequencies are harmonic, at Γ and transverse, with each degenerate set given once. Stability away from Γ wasn't calculated.", "The remaining notes are on the crystal's structure and ground state.", "The gap in r²SCAN+rVV10 is typically 20 to 30% too narrow, by our tests."], "structure": {"cell": {"a": 14.54, "b": 7.403, "c": 10.939, "beta": 126.89}, "sites": [["Mg", "4e", 0, 0.0313, 0.25], ["H", "8f", 0.0596, 0.3809, 0.3328], ["H", "8f", 0.0618, 0.3195, 0.8316], ["H", "8f", 0.176, 0.4317, 0.064], ["H", "8f", 0.1792, 0.2291, 0.2272], ["H", "8f", 0.2323, 0.4878, 0.9834], ["Se", "8f", 0.1377, 0.135, 0.6131], ["O", "4e", 0, 0.3031, 0.25], ["O", "4e", 0, 0.7581, 0.25], ["O", "8f", 0.1129, 0.037, 0.1898], ["O", "8f", 0.1398, 0.0339, 0.4782], ["O", "8f", 0.1579, 0.4687, 0.9658], ["O", "8f", 0.2108, 0.3545, 0.2399]], "relaxed_in": "r²SCAN+rVV10", "starting_structure": "a calculated one from the Materials Project"}, "values": {"static_permittivity": 4.88, "electronic_permittivity": 2.44, "ionic_permittivity": 2.44, "refractive_index": 1.56, "principal_refractive_indices": [1.539, 1.558, 1.592], "birefringence": 0.053, "reflectance_below_the_gap": 0.048, "electronic_polarisability_Å3_per_formula_unit": 18.3, "static_permittivity_tensor": [[5.45, 0, -0.36], [0, 4.29, 0], [-0.36, 0, 4.91]], "electronic_permittivity_tensor": [[2.43, 0, -0.02], [0, 2.37, 0], [-0.02, 0, 2.53]], "born_charges_e": [{"site": "Mg", "mean": 2.22, "tensor": [[2.3, 0, -0.38], [0, 1.82, 0], [-0.06, 0, 2.55]]}, {"site": "H1", "mean": 0.63, "tensor": [[0.47, 0.2, 0.23], [0.2, 0.62, 0.35], [0.24, 0.33, 0.81]]}, {"site": "H2", "mean": 0.66, "tensor": [[0.47, 0.24, 0.27], [0.24, 0.68, 0.47], [0.26, 0.37, 0.84]]}, {"site": "H3", "mean": 0.58, "tensor": [[0.29, 0.06, -0.17], [0.1, 0.43, -0.17], [-0.37, -0.24, 1.01]]}, {"site": "H4", "mean": 0.79, "tensor": [[0.49, 0.48, 0.07], [0.58, 1.52, 0.31], [0.22, 0.61, 0.36]]}, {"site": "H5", "mean": 0.63, "tensor": [[1.34, 0.21, 0.05], [0.21, 0.33, 0.02], [-0.18, -0.02, 0.22]]}, {"site": "Se", "mean": 2.31, "tensor": [[2.36, 0.52, -0.28], [0.65, 1.77, 0.24], [-0.15, 0.22, 2.79]]}, {"site": "O1", "mean": -1.2, "tensor": [[-1.03, 0, -0.21], [0, -1.21, 0], [-0.26, 0, -1.38]]}, {"site": "O2", "mean": -1.26, "tensor": [[-1.18, 0, -0.13], [0, -1.23, 0], [-0.2, 0, -1.36]]}, {"site": "O3", "mean": -1.5, "tensor": [[-1.52, 0.56, 0.36], [0.13, -1.78, -0.42], [0.13, -0.54, -1.21]]}, {"site": "O4", "mean": -1.42, "tensor": [[-1.57, 0.4, 0.34], [0.16, -0.87, -0.15], [0.59, -0.58, -1.82]]}, {"site": "O5", "mean": -1.24, "tensor": [[-1.23, -0.11, -0.14], [-0.14, -1.15, -0.01], [0.13, 0.06, -1.34]]}, {"site": "O6", "mean": -1.32, "tensor": [[-1.16, -0.32, -0.39], [-0.77, -1.24, -0.47], [-0.61, -0.21, -1.57]]}], "infrared_active_frequencies_cm-1": [69, 74, 83, 121, 121, 126, 130, 141, 148, 165, 166, 194, 208, 218, 227, 241, 262, 263, 292, 307, 312, 326, 353, 370, 397, 439, 449, 468, 481, 523, 584, 608, 612, 621, 634, 659, 706, 723, 763, 786, 806, 821, 827, 844, 850, 851, 874, 882, 931, 935, 1227, 1243, 1635, 1654, 1664, 1747, 2894, 2957, 3219, 3239, 3300, 3312, 3402, 3409, 3485, 3505], "permittivity_that_each_adds": [0.02, 0.08, 0.13, 0.06, 0.14, 0.02, 0.13, 0.04, 0.02, 0.07, 0.01, 0.01, 0.07, 0.0, 0.18, 0.02, 0.0, 0.02, 0.0, 0.34, 0.15, 0.11, 0.08, 0.0, 0.0, 0.0, 0.02, 0.02, 0.1, 0.03, 0.02, 0.0, 0.01, 0.0, 0.03, 0.0, 0.01, 0.05, 0.05, 0.04, 0.02, 0.03, 0.02, 0.06, 0.02, 0.04, 0.0, 0.0, 0.0, 0.0, 0.01, 0.0, 0.01, 0.0, 0.0, 0.0, 0.05, 0.01, 0.03, 0.0, 0.0, 0.01, 0.03, 0.0, 0.0, 0.0], "other_optical_frequencies_cm-1": [58, 58, 66, 77, 80, 90, 100, 106, 112, 128, 137, 147, 170, 172, 189, 191, 221, 232, 239, 257, 277, 282, 291, 304, 359, 360, 389, 401, 434, 444, 473, 482, 520, 583, 604, 615, 634, 644, 650, 694, 755, 766, 769, 804, 832, 835, 844, 846, 879, 887, 911, 919, 930, 1235, 1240, 1638, 1653, 1664, 1743, 2894, 2965, 3216, 3223, 3302, 3306, 3393, 3408, 3485, 3525], "highest_polar_longitudinal_frequency_cm-1": 3509}, "ground_state": {"method": "r²SCAN+rVV10", "program": "dft", "energy_above_hull_meV_per_atom": 0, "magnetic_order": "none"}, "notes_on_the_results": {"notes": ["Of the 2.44 that the ions add to the mean permittivity, 0.34 comes from the vibration at 307 cm⁻¹ (kinetic energy 59% O and 37% Mg). The lowest vibration that adds 0.1 or more is at 83 cm⁻¹ (81% O and 13% Se), and adds 0.13. The polar vibrations' mean frequency, weighted by what each adds and taken over inverse squares, is 179 cm⁻¹. That leaves out those under 74 cm⁻¹, which together add only 0.02.", "The lowest optical vibration's kinetic energy is 59% Se and 37% O, and the highest one's 94% H.", "The structure's symmetry forbids piezoelectricity."], "on_the_method": {"known_error": "In our tests against measurements, in r²SCAN, electronic permittivities of main-group and closed-shell compounds were typically 4% too high (65 crystals), and static ones under 20 were 4% off (85, mostly measured at room temperature), but no tested crystal was molecular or hydrogen-bonded."}}, "run_times": {"this_property": ["r²SCAN+rVV10 finite-difference Γ-point phonons with their ground state (46 atoms, 24 k-points): 19 min on 16 vCPUs (Intel Xeon).", "r²SCAN DFPT permittivity and Born charges with their ground state (46 atoms, 24 k-points, further k-points of its own for the field's response): 24 s on 16 vCPUs (Intel Xeon).", "Together these used 5.2 vCPU-hours."]}}